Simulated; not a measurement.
{"formula": "Li16Nb2ON8", "space_group": "R-3", "property": "spin–orbit splittings at the band edges", "method": {"name": "r²SCAN with spin–orbit coupling", "program": "dft", "known_error": "In our tests on 11 semiconductors with no atom heavier than tellurium, r²SCAN's split-off energies were typically 5% under the measured ones (in Carrier and Wei, arXiv:cond-mat/0403409), while its gaps are usually too narrow, and its spin splittings have had only one test against measurement (Sakano et al., arXiv:1205.3005)."}, "notes": ["The bands, and so the gap, were made self-consistent with spin–orbit coupling, with no atom moved.", "The crystal has an inversion, which with time reversal keeps every level twofold, so no band's spins are split.", "Coordinates of k are in the reciprocal axes of the conventional cell.", "The remaining notes are on the crystal's structure and ground state.", "The gap in r²SCAN is typically 20 to 30% too narrow, by our tests."], "values": {"r²SCAN_gap_without_the_coupling_eV": 3.96, "r²SCAN_gap_with_the_coupling_eV": 3.96, "valence_top_at": "near k = (0.44, −0.22, 1.33)", "conduction_bottom_at": "zone-boundary point k = (0, 0.5, 1)", "valence_spin_splitting_meV": 0, "valence_spin_splitting_coefficient_α_eV_Å": 0, "conduction_spin_splitting_meV": 0, "conduction_spin_splitting_coefficient_α_eV_Å": 0}, "structure": {"cell": {"a": 5.941, "c": 25.288}, "sites": [["Li", "6c", 0, 0, 0.0776], ["Li", "6c", 0, 0, 0.4173], ["Li", "18f", 0.0071, 0.3665, 0.3096], ["Li", "18f", 0.0231, 0.3879, 0.8084], ["Nb", "6c", 0, 0, 0.2495], ["O", "3a", 0, 0, 0], ["N", "6c", 0, 0, 0.3267], ["N", "18f", 0.001, 0.3123, 0.2246]], "relaxed_in": "r²SCAN", "starting_structure": "a calculated one from the Materials Project"}, "ground_state": {"method": "r²SCAN", "program": "dft", "energy_above_hull_meV_per_atom": 0, "magnetic_order": "none"}, "notes_on_the_results": {"notes": ["Without the coupling, neither edge is a threefold level that lies clear of the other bands, so no split-off energy is given."]}, "run_times": {"this_property": ["r²SCAN+SOC single point with band energies (27 atoms, 49 k-points, with a search for the band edges over many further k-points): 21 s on 16 vCPUs (AMD EPYC)."]}}